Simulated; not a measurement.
{"material": "amorphous Ag₅Se₉₅", "nominal_atomic_percent": {"Ag": 5.0, "Se": 95.0}, "how_its_cells_were_made": "The learned potential PET-MAD-S 1.6 cooled 6 melts of about 99 atoms (starting temperature 700 K) at 5.1 to 5.6 K/ps, under 1 GPa and with its pressure corrected to DFT's, to 45% of their starting temperature, and then to 300 K in a few ps. VASP, in r²SCAN+rVV10 without spin, then relaxed each glass's atoms and volume at 0 K. The melts were cooled under a load, which was chosen to bring six trial glasses near their measured densities. So fast a quench leaves more disorder than a real glass has, and the composition may really crystallise or unmix.", "cell": "Number 3 of 6. One cell's values scatter about the glass's.", "atoms_in_the_cell": {"Ag": 4, "Se": 93}, "structure": {"method": "A learned potential's quench, last relaxed in r²SCAN+rVV10 by our DFT code.", "cubic_cell_side_angstrom": 14.204, "positions_angstrom": {"Ag": [[12.49, 7.74, 3.26], [10.98, 1.55, 8.32], [4.3, 0.31, 4.44], [13.63, 13.45, 13.19]], "Se": [[7.8, 8.46, 5.2], [2.09, 6.92, 10.04], [0.22, 7.61, 13.4], [7.94, 4.64, 1.8], [12.48, 8.95, 13.68], [8.99, 2.88, 9.23], [4.5, 6.94, 2.32], [4.83, 9.29, 2.53], [12.01, 11.29, 3.62], [9.15, 10.46, 12.09], [4.4, 7.15, 10.0], [11.77, 5.46, 12.51], [2.77, 13.94, 6.88], [5.04, 13.48, 9.98], [2.06, 12.86, 1.12], [13.79, 4.69, 1.06], [3.17, 0.68, 10.41], [11.82, 0.38, 4.56], [11.36, 7.6, 0.99], [13.82, 7.1, 5.38], [13.7, 10.04, 2.5], [9.4, 1.59, 0.33], [10.05, 13.54, 0.48], [2.58, 0.87, 0.66], [5.07, 4.12, 0.29], [4.55, 9.5, 9.47], [10.77, 11.23, 10.5], [2.98, 9.7, 12.44], [4.92, 3.99, 10.25], [10.76, 5.89, 3.85], [8.06, 8.48, 0.92], [1.25, 2.19, 4.07], [12.63, 11.11, 7.32], [0.51, 0.14, 6.66], [8.32, 13.96, 10.18], [4.24, 5.97, 5.88], [6.13, 9.67, 0.58], [2.05, 11.85, 12.06], [6.14, 13.37, 1.17], [10.6, 13.53, 10.83], [0.33, 4.37, 4.96], [1.41, 5.75, 8.1], [6.24, 3.3, 6.51], [13.29, 2.39, 1.3], [6.84, 4.62, 11.44], [11.95, 6.62, 8.98], [8.34, 0.11, 6.42], [13.1, 8.53, 9.93], [3.3, 8.1, 5.81], [0.23, 1.64, 13.58], [5.84, 0.99, 6.57], [13.19, 1.37, 9.83], [5.06, 11.36, 6.14], [4.85, 12.14, 3.97], [10.92, 13.84, 6.59], [1.57, 7.72, 4.25], [8.16, 8.79, 10.82], [0.76, 2.89, 10.47], [1.35, 10.82, 3.85], [1.75, 5.13, 1.81], [8.28, 3.43, 5.29], [1.95, 3.5, 8.55], [9.61, 9.96, 2.16], [11.44, 10.09, 5.55], [6.83, 9.53, 8.99], [11.81, 3.17, 12.04], [1.12, 13.1, 3.34], [3.36, 2.57, 4.95], [9.45, 7.82, 6.83], [13.97, 11.54, 11.62], [14.19, 9.55, 8.15], [4.82, 1.0, 1.92], [8.13, 6.43, 8.19], [1.97, 8.81, 0.16], [5.39, 12.28, 11.94], [8.31, 11.55, 3.16], [7.81, 2.67, 3.07], [11.42, 2.7, 4.51], [5.76, 6.0, 4.02], [6.84, 13.75, 13.19], [10.31, 4.83, 1.86], [2.77, 4.09, 14.06], [0.01, 13.67, 8.93], [4.14, 2.28, 11.78], [7.91, 10.77, 5.44], [8.04, 12.79, 8.18], [5.94, 5.91, 13.2], [9.6, 4.56, 7.77], [12.24, 13.44, 1.19], [10.51, 6.45, 10.8], [9.61, 2.39, 12.24], [12.79, 3.5, 6.25], [2.79, 11.55, 6.9]]}}, "density": {"method": "The volume that VASP's r²SCAN+rVV10 gave after the learned potential's quench.", "known_error": "It was about 4% under the measured density in 32 chalcogenide glasses and films.", "g_per_cm3": 4.51}, "thermal_conductivity": {"method": "Calculated by the harmonic theory of Allen and Feldman, in r²SCAN+rVV10 without spin, by our plane-wave PAW DFT code. That relaxed the cell's atoms again at its volume, to 0.003 eV/Å, and found its force constants by perturbation theory, at 420 eV and Γ. They were interpolated to 4×4×4 wavevectors. The long-ranged forces of the Born charges are left out in this cell, where the filled and empty levels at that k-point, which may be a defect's, lie within 0.5 eV, and the levels there are smeared by 0.05 eV. A mode's diffusivity sums its couplings to the others by the heat flux, and we gave that sum's delta function a Gaussian's standard deviation of 0.34 meV, which is four spacings of the lower half of the modes. The modes have Bose–Einstein statistics, and the structure is frozen at every temperature. Anharmonicity, the long free paths of sound waves, any electrons' heat and a film's interfaces are left out.", "known_error": "It usually reads low, and it failed its check on changes. For about 35 chalcogenide glasses and films at room temperature, it gave a median of about 0.75 of the measured value, and 0.6 to 1.15 for eight in ten. Most bulk selenides read about 0.7, as did Ge₂Sb₂Te₅, the best-measured film, while one laboratory's films and two Te-rich glasses mostly read high. It followed the changes among bulk Ge–Ga–Se glasses, but among like tellurides it did worse than assuming none. Other temperatures are unchecked, and many such glasses soften or crystallise below 600 K.", "cautions": ["Some of these results are doubtful; see the notes after them."], "at_300_k_w_per_m_k": 0.15, "along_x_y_and_z_at_300_k_w_per_m_k": [0.164, 0.161, 0.126], "by_temperature_w_per_m_k": {"100 K": 0.141, "150 K": 0.146, "200 K": 0.148, "250 K": 0.15, "300 K": 0.15, "400 K": 0.151, "500 K": 0.151, "600 K": 0.151}, "notes_on_the_results": {"cautions": ["In this cell, some interpolated modes away from Γ are imaginary, and are left out."]}}, "run_times": ["r²SCAN+rVV10 relaxation, perturbation theory and Allen–Feldman sums in our DFT code (97 atoms): 3,563 s on 16 vCPUs (AMD EPYC)."]}